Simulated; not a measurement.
{"series": "surface segregation, as the crystal changes (dopant: Te; its sublattice: anion sites; face: (110); cover: none)", "what_changes": "the crystal", "about": "These values are gathered from the members' own records, and the series may have further members that aren't given here. A pair of members is compared in the methods that have both. The methods disagree on it if two put it in opposite orders, each by more than any stated margin, and it's otherwise too close to tell if one is within that margin. Signs are counted likewise. A percentage is null where the mean size is within the margin. Agreement between methods doesn't show that they're right.", "quantities": [{"quantity": "the segregation energy from a deep layer to the lowest site in the outermost layer of the atoms that it replaces, with any cover left in place, in eV", "methods_and_checks": ["Plane-wave PAW DFT on slabs in the DFT code, with no zero-point terms. The structures were relaxed with r²SCAN+rVV10, and any other method is a single point on those. This sort of step missed our check against measurements. Against 6 measured segregation enthalpies on Si(001) and Ge(001), r²SCAN+rVV10 was off by 0.29 eV on average (53% of their mean size), and too low in 4. On the same structures the error was 0.30 eV (53%) in HSE06-D3(BJ), 0.26 eV (47%) in rev-vdW-DF2, 0.28 eV (51%) in RPBE. Of 9 differences over 0.3 eV between those cases, r²SCAN+rVV10 had the right sign in 8, and was off by 0.39 eV (72%) on average. The references are all one laboratory's, from growth that may not have reached equilibrium, and no compound was checked. RPBE has no dispersion term, so can put a state that dispersion binds, as it does a large adsorbed molecule, far too high. The methods' agreement is therefore also counted without it. "], "members": [{"member": "AlAs", "note": "The program warned of one of its states in HSE06-D3(BJ).", "r²SCAN+rVV10": -1.01, "HSE06-D3(BJ)": -0.98, "rev-vdW-DF2": -0.92, "RPBE": -0.95}, {"member": "AlSb", "note": "Its own record lists a doubt. Its deep reference's carrier lies at the surface, so the value depends on that depth. The program warned of one of its states in HSE06-D3(BJ).", "r²SCAN+rVV10": -0.77, "HSE06-D3(BJ)": -0.83, "rev-vdW-DF2": -0.63, "RPBE": -0.63}, {"member": "GaAs", "note": "Its own record lists a doubt. On a finer k-mesh, r²SCAN+rVV10 gives -1.07 eV. The program warned of one of its states in HSE06-D3(BJ).", "r²SCAN+rVV10": -1.11, "HSE06-D3(BJ)": -1.07, "rev-vdW-DF2": -0.98, "RPBE": -1.02}, {"member": "GaP", "note": "Its own record lists a doubt. On a finer k-mesh, r²SCAN+rVV10 gives -1.37 eV. The program warned of one of its states in HSE06-D3(BJ).", "r²SCAN+rVV10": -1.43, "HSE06-D3(BJ)": -1.36, "rev-vdW-DF2": -1.34, "RPBE": -1.4}, {"member": "GaSb", "note": "Its own record lists a doubt. On a finer k-mesh, r²SCAN+rVV10 gives -0.73 eV. The program warned of one of its states in HSE06-D3(BJ).", "r²SCAN+rVV10": -0.83, "HSE06-D3(BJ)": -1.0, "rev-vdW-DF2": -0.5, "RPBE": -0.47}, {"member": "InAs", "note": "Its own record lists a doubt. On a finer k-mesh, r²SCAN+rVV10 gives -0.69 eV. The program warned of one of its states in HSE06-D3(BJ).", "r²SCAN+rVV10": -0.83, "HSE06-D3(BJ)": -0.87, "rev-vdW-DF2": -0.54, "RPBE": -0.55}, {"member": "InP", "note": "Its own record lists a doubt. On a finer k-mesh, r²SCAN+rVV10 gives -1.17 eV. The program warned of one of its states in HSE06-D3(BJ).", "r²SCAN+rVV10": -1.38, "HSE06-D3(BJ)": -1.35, "rev-vdW-DF2": -1.19, "RPBE": -1.28}, {"member": "InSb", "note": "Its own record lists a doubt. On a finer k-mesh, r²SCAN+rVV10 gives -0.53 eV. The program warned of one of its states in HSE06-D3(BJ).", "r²SCAN+rVV10": -0.68, "HSE06-D3(BJ)": -0.85, "rev-vdW-DF2": -0.38, "RPBE": -0.33}], "agreement": {"margin": 0.03, "all methods but RPBE": {"on_each_member's_sign": {"agree": 8, "disagree": 0}, "on_each_pair's_order": {"agree": 21, "disagree": 3, "too_close_to_tell": 4}}, "all methods": {"on_each_member's_sign": {"agree": 8, "disagree": 0}, "on_each_pair's_order": {"agree": 21, "disagree": 3, "too_close_to_tell": 4}}, "HSE06-D3(BJ) against r²SCAN+rVV10": {"on_each_member's_sign": {"agree": 8, "disagree": 0}, "on_each_pair's_order": {"agree": 23, "disagree": 0, "too_close_to_tell": 5}, "mean_difference": -0.0338, "mean_absolute_difference_as_percent_of_the_mean_size": 7.6, "mean_absolute_difference_in_changes_between_members_as_percent_of_their_mean_size": 32.9}, "rev-vdW-DF2 against r²SCAN+rVV10": {"on_each_member's_sign": {"agree": 8, "disagree": 0}, "on_each_pair's_order": {"agree": 25, "disagree": 2, "too_close_to_tell": 1}, "mean_difference": 0.195, "mean_absolute_difference_as_percent_of_the_mean_size": 19.4, "mean_absolute_difference_in_changes_between_members_as_percent_of_their_mean_size": 35.0}, "RPBE against r²SCAN+rVV10": {"on_each_member's_sign": {"agree": 8, "disagree": 0}, "on_each_pair's_order": {"agree": 25, "disagree": 2, "too_close_to_tell": 1}, "mean_difference": 0.176, "mean_absolute_difference_as_percent_of_the_mean_size": 17.5, "mean_absolute_difference_in_changes_between_members_as_percent_of_their_mean_size": 46.9}}}, {"quantity": "the segregation energy from a deep layer to the lowest site in the second outermost layer of the atoms that it replaces, with any cover left in place, in eV", "methods_and_checks": ["Plane-wave PAW DFT on slabs in the DFT code, with no zero-point terms. The structures were relaxed with r²SCAN+rVV10, and any other method is a single point on those. This sort of step missed our check against measurements. Against 6 measured segregation enthalpies on Si(001) and Ge(001), r²SCAN+rVV10 was off by 0.29 eV on average (53% of their mean size), and too low in 4. On the same structures the error was 0.30 eV (53%) in HSE06-D3(BJ), 0.26 eV (47%) in rev-vdW-DF2, 0.28 eV (51%) in RPBE. Of 9 differences over 0.3 eV between those cases, r²SCAN+rVV10 had the right sign in 8, and was off by 0.39 eV (72%) on average. The references are all one laboratory's, from growth that may not have reached equilibrium, and no compound was checked. RPBE has no dispersion term, so can put a state that dispersion binds, as it does a large adsorbed molecule, far too high. The methods' agreement is therefore also counted without it. "], "members": [{"member": "AlAs", "note": "The program warned of one of its states in HSE06-D3(BJ).", "r²SCAN+rVV10": -0.37, "HSE06-D3(BJ)": -0.35, "rev-vdW-DF2": -0.34, "RPBE": -0.38}, {"member": "AlSb", "note": "Its own record lists a doubt. Its deep reference's carrier lies at the surface, so the value depends on that depth. The program warned of one of its states in HSE06-D3(BJ).", "r²SCAN+rVV10": -0.17, "HSE06-D3(BJ)": -0.13, "rev-vdW-DF2": -0.1, "RPBE": -0.06}, {"member": "GaAs", "note": "Its own record lists a doubt. On a finer k-mesh, r²SCAN+rVV10 gives -0.38 eV. The program warned of one of its states in HSE06-D3(BJ).", "r²SCAN+rVV10": -0.42, "HSE06-D3(BJ)": -0.39, "rev-vdW-DF2": -0.39, "RPBE": -0.45}, {"member": "GaP", "note": "Its own record lists a doubt. On a finer k-mesh, r²SCAN+rVV10 gives -0.38 eV. The program warned of one of its states in HSE06-D3(BJ).", "r²SCAN+rVV10": -0.44, "HSE06-D3(BJ)": -0.4, "rev-vdW-DF2": -0.42, "RPBE": -0.49}, {"member": "GaSb", "note": "Its own record lists a doubt. On a finer k-mesh, r²SCAN+rVV10 gives -0.26 eV. The program warned of one of its states in HSE06-D3(BJ).", "r²SCAN+rVV10": -0.36, "HSE06-D3(BJ)": -0.49, "rev-vdW-DF2": -0.13, "RPBE": -0.12}, {"member": "InAs", "note": "Its own record lists a doubt. On a finer k-mesh, r²SCAN+rVV10 gives -0.11 eV. The program warned of one of its states in HSE06-D3(BJ).", "r²SCAN+rVV10": -0.25, "HSE06-D3(BJ)": -0.27, "rev-vdW-DF2": -0.05, "RPBE": -0.09}, {"member": "InP", "note": "Its own record lists a doubt. On a finer k-mesh, r²SCAN+rVV10 gives -0.36 eV. The program warned of one of its states in HSE06-D3(BJ).", "r²SCAN+rVV10": -0.57, "HSE06-D3(BJ)": -0.54, "rev-vdW-DF2": -0.45, "RPBE": -0.58}, {"member": "InSb", "note": "Its own record lists a doubt. On a finer k-mesh, r²SCAN+rVV10 gives -0.13 eV. The program warned of one of its states in HSE06-D3(BJ).", "r²SCAN+rVV10": -0.28, "HSE06-D3(BJ)": -0.39, "rev-vdW-DF2": -0.07, "RPBE": -0.05}], "agreement": {"margin": 0.03, "all methods but RPBE": {"on_each_member's_sign": {"agree": 8, "disagree": 0}, "on_each_pair's_order": {"agree": 16, "disagree": 5, "too_close_to_tell": 7}}, "all methods": {"on_each_member's_sign": {"agree": 8, "disagree": 0}, "on_each_pair's_order": {"agree": 15, "disagree": 6, "too_close_to_tell": 7}}, "HSE06-D3(BJ) against r²SCAN+rVV10": {"on_each_member's_sign": {"agree": 8, "disagree": 0}, "on_each_pair's_order": {"agree": 20, "disagree": 3, "too_close_to_tell": 5}, "mean_difference": -0.0125, "mean_absolute_difference_as_percent_of_the_mean_size": 14.7, "mean_absolute_difference_in_changes_between_members_as_percent_of_their_mean_size": 50.2}, "rev-vdW-DF2 against r²SCAN+rVV10": {"on_each_member's_sign": {"agree": 8, "disagree": 0}, "on_each_pair's_order": {"agree": 21, "disagree": 1, "too_close_to_tell": 6}, "mean_difference": 0.114, "mean_absolute_difference_as_percent_of_the_mean_size": 31.8, "mean_absolute_difference_in_changes_between_members_as_percent_of_their_mean_size": 70.1}, "RPBE against r²SCAN+rVV10": {"on_each_member's_sign": {"agree": 8, "disagree": 0}, "on_each_pair's_order": {"agree": 22, "disagree": 0, "too_close_to_tell": 6}, "mean_difference": 0.08, "mean_absolute_difference_as_percent_of_the_mean_size": 29.4, "mean_absolute_difference_in_changes_between_members_as_percent_of_their_mean_size": 94.7}}}]}